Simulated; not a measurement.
{"formula": "CuSO4·H2O", "space_group": "P-1", "property": "lattice thermal conductivity", "of": {"temperature_K": 600}, "method": {"name": "the phonons' Boltzmann equation with three-phonon, four-phonon and isotope scattering but none by spins, and wave-like tunnelling between branches, on forces from r²SCAN", "program": "The DFT code, phono3py 4.13 and FourPhonon 1.3, with our own scripts for the force constants", "known_error": "In our tests near 300 K, some in PBEsol, crystals that were too anharmonic for this method or had imaginary modes came out at 0.3 to 4 times the measured value."}, "notes": ["The forces are those of the antiferromagnetic state that was calculated, at 0 K. Heat that the spins carry is left out, and so is their scattering of phonons. That scattering would lower the lattice's part, above all where the spins are disordered. In our test at 300 K, MnF₂, MnO and MnTe, and NiO and Fe₂O₃ with a U, came out at 0.7 to 1.4 times their measured conductivities, but Cr₂O₃ at 3.4 times.", "An element's sites are numbered in the order in which the structure lists them.", "Wavevectors q are in the reciprocal axes of the conventional cell.", "The remaining notes are on the crystal's structure and ground state.", "r²SCAN can choose the wrong magnetic order, or give one to a crystal that really has none."], "caution": "Some of these results are doubtful; see the notes after them.", "structure": {"cell": {"a": 5.002, "b": 5.213, "c": 7.647, "alpha": 110.36, "beta": 107.89, "gamma": 87.95}, "sites": [["Cu", "1a", 0, 0, 0], ["Cu", "1h", 0.5, 0.5, 0.5], ["H", "2i", 0.006, 0.451, 0.6746], ["H", "2i", 0.1915, 0.58, 0.2111], ["S", "2i", 0.3879, 0.0796, 0.7611], ["O", "2i", 0.1493, 0.4635, 0.2787], ["O", "2i", 0.254, 0.1778, 0.918], ["O", "2i", 0.2792, 0.211, 0.6156], ["O", "2i", 0.301, 0.8394, 0.1487], ["O", "2i", 0.338, 0.7768, 0.6746]], "relaxed_in": "r²SCAN", "starting_structure": "a measured one from the Crystallography Open Database"}, "values": {"conductivity_W_per_m_K": null}, "ground_state": {"method": "r²SCAN", "program": "dft", "energy_above_hull_meV_per_atom": 0, "magnetic_order": "antiferromagnetic"}, "notes_on_the_results": {"notes": ["The conductivity isn't settled, since the calculation gives its phonons a mean width of 17.8% of their frequencies, counting none as over 100%, which is too wide for the method, whose limit is 8%. That width may be the method's error, since the crystal has stiff bonds, with phonons up to 3484 cm⁻¹, and where such bonds swing, as in a molecular ion, this method can overstate four-phonon scattering. Without four-phonon scattering, whose calculated rates are unsure once they are so high, the mean width would be 4.2%. The fitted force constants give no imaginary phonon.", "The solution itself came to 1.66 W/(m K), as a mean over directions. That and the figures below may be far off, and count as no values. In our tests, crystals that were too anharmonic mostly came out at 0.4 to 0.9 times their measured conductivities, but CuI at 4 times. The force constants were fitted to the forces in 70 randomly displaced supercells, with Born charges found by perturbation theory with PBEsol+U, on the crystal as relaxed in that, with a U of 7 eV on Cu.", "By direction, the solution came to 2.16 W/(m K) along a, 1.50 along b and 1.68 along c, and its principal values are 1.09, 1.58 and 2.31. The lowest lies 31° from the normal to a and b.", "The heat capacity is 3.27 MJ/(m³ K). In displacements as large as classical thermal motion's, the cubic forces are 22% of the harmonic ones. The strongest bonds set that figure, which says little of a loosely held atom. Over all the modes, most of which carry little heat, the phonons' widths are on average 17.8% of their frequencies, and would be 4.2% without four-phonon scattering. Four-phonon collisions make 42% of the scattering of those that carry the heat.", "Half of the heat is carried by phonons below 58 cm⁻¹, and nine tenths below 249, in a spectrum that reaches 3484 and whose widest gap runs from 1656 to 3319. Half is carried by free paths of over 4.1 nm, in modes that hold 0.86% of the heat capacity. Half is carried by phonons that are faster than 2.5 km/s, and half by those that live longer than 1.6 ps. These medians follow whichever modes still carry the heat, so more scattering can raise them. Those figures are of the mean over directions. In the worst one, half of the heat is carried by modes that hold 0.46% of the heat capacity, and the carriers' velocities have a median component that way of 1.6 km/s, and their lifetimes a median of 1.7 ps. In the best, those are 0.73%, 2.1 km/s and 1.3 ps.", "By frequency, in steps of 100 cm⁻¹ from zero, the shares of the heat are 74, 13, 5, 2, 0, 0 and 1%, with 5% above 700. By branch, counted from the lowest at each wavevector, the first 6 carry 23, 26, 22, 3, 2 and 3%, and the other 48 together 21%.", "These are the 8 modes with the largest shares of the heat on this mesh of 405 wavevectors, each with its number of equivalent wavevectors, its frequency, speed and lifetime, and their joint share: branch 2 at q = (0, 0, 1/5), ×2, 29 cm⁻¹, 3.2 km/s, 10 ps, 3.2%; branch 3 at q = (1/9, 0, 0), ×2, 48 cm⁻¹, 5.8 km/s, 3.0 ps, 2.8%; branch 3 at q = (0, 1/9, −1/9), ×2, 37 cm⁻¹, 4.7 km/s, 4.1 ps, 2.3%; branch 3 at q = (0, 0, 1/5), ×2, 41 cm⁻¹, 3.9 km/s, 4.4 ps, 2.0%; branch 3 at q = (0, 1/9, 4/45), ×2, 47 cm⁻¹, 4.5 km/s, 3.2 ps, 2.0%; branch 3 at q = (1/9, 0, −1/5), ×2, 54 cm⁻¹, 5.2 km/s, 2.2 ps, 1.8%; branch 1 at q = (0, 1/9, −1/9), ×2, 20 cm⁻¹, 2.5 km/s, 11 ps, 1.8%; branch 2 at q = (1/9, 0, −1/5), ×2, 33 cm⁻¹, 2.9 km/s, 6.5 ps, 1.6%. The modes nearest Γ also stand for the longer waves that the mesh misses, so their shares, and those of the lowest frequencies, depend on the mesh. The four-phonon rates are sampled at random, so the lifetime and share of a mode that is scattered mostly that way can be far off.", "It would be 43% higher without four-phonon scattering, the same with one isotope of each element, and the same by relaxation times, which treat every collision as resisting the flow. Tunnelling between modes gives 57% of it, or 0.94 W/(m K), which is left out of the shares of the heat above. Our own correction for the longest sound waves, which phono3py's mesh samples poorly, gives 7% of the conductivity. In grains of 100 nm, whose walls scatter every phonon, it is 1.60 W/(m K), or 96% as much. That includes 0.94 W/(m K) of tunnelling, which was calculated again with the walls' scattering added to the modes' widths. Of the heat in those grains, tunnelling aside, half is carried below 63 cm⁻¹ and nine tenths below 267, and the lowest three branches carry 69%. With tunnelling, the conductivity within such a grain is 2.10 W/(m K) along a, 1.45 along b and 1.63 along c. Tunnelling isn't calculated again for the mean values without four-phonon scattering and with one isotope of each element, but is held at 0.94 W/(m K).", "By the fitted force constants, the lowest optical mode at Γ is 83 cm⁻¹, with 85% of its kinetic energy on O (37% on O3 and 22% on O5) and 14% on S; and the lowest mode of the waves that double the cell, at q = (0, 1/2, 0), is 49 cm⁻¹, moving the atoms mostly along a, with 47% of its kinetic energy on O (20% on O2 and 15% on O4), 34% on Cu (34% on Cu1) and 18% on S. A mode can be low because its atoms are heavy, so these shares needn't show which atom is held most loosely.", "At 600 K its phonons are strongly damped. Heat then also shifts their frequencies, which is left out, and can change the value by a third or more. The widths and the four-phonon share may be too high, and the conductivity too low, since the crystal has stiff bonds, with phonons up to 3484 cm⁻¹, and where such bonds swing, as in a molecular ion, this method can overstate four-phonon scattering. Hydrogen's zero-point motion is large, and its effect on the force constants is left out. In our test, r²SCAN gave LiH 1.5 times its measured conductivity, and NaH 3 times a pressed pellet's.", "A separate calculation of its harmonic spectrum, by frozen waves, found no imaginary mode at its own wavevectors.", "The remaining notes are on the crystal's structure and ground state.", "Without a U, the gap in r²SCAN of a compound with moments on an open d shell can be several times too narrow."]}, "run_times": {"this_property": ["Drawing of randomly displaced supercells: 6 s on 4 vCPUs (AMD EPYC).", "r²SCAN single point, 74 runs (spin-polarised): from 26 s (108 atoms, 2×2×2 k-mesh) to 97 s (180 atoms, 9 k-points) on 16 vCPUs (AMD EPYC), summing to 71 min.", "PBEsol+U single point, 3 runs (36 atoms, spin-polarised): from 9 s (30 k-points) to 39 s (120 k-points) on 16 vCPUs (AMD EPYC), summing to 59 s.", "PBEsol+U search for the lowest filling of the orbitals (36 atoms, 8 k-points, spin-polarised, light settings): 14 s on 4 vCPUs (AMD EPYC).", "PBEsol+U relaxation (36 atoms, 30 k-points, spin-polarised, 11 steps): 31 s on 16 vCPUs (AMD EPYC).", "PBEsol+U single point with band energies, 2 runs (36 atoms, 120 k-points, spin-polarised): 21 s (bands at 16 k-points) and 56 s (bands at 115 k-points) on 16 vCPUs (AMD EPYC).", "PBEsol+U DFPT permittivity and Born charges with their ground state (36 atoms, 60 k-points, further k-points of its own for the field's response, spin-polarised): 86 s on 16 vCPUs (AMD EPYC).", "phono3py and FourPhonon, phonon Boltzmann transport with three-phonon scattering and randomly sampled four-phonon processes, after a fit of force constants to given forces (18 atoms, 405 three-phonon q-points): 13 min on 16 vCPUs (AMD EPYC).", "Together these used 24 vCPU-hours."]}}